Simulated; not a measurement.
{"formula": "SrCrSeO6", "space_group": "C2", "property": "Bader charges", "method": {"name": "r²SCAN, with Bader's analysis of the density", "program": "our DFT code", "known_error": "In our tests on over 100 crystals, our DFT code's and VASP's mean charges of an element differed by 0.01 e in the median, and by about 0.3 e at most, in perchlorates, where our DFT code's match a calculation with all the electrons."}, "notes": ["Sites are numbered by element in the order of the structure's list, and are given only where an element's atoms differ by 0.05 e or more.", "A Bader charge is not an oxidation state: in a salt it's usually smaller, and in an alloy it also counts how the atoms share the space.", "Our own script averages the atoms' charges, and gives any maximum of the density on a bond between two like atoms of a non-metal or metalloid to those atoms.", "The remaining notes are on the crystal's structure and ground state.", "r²SCAN can choose the wrong magnetic order, or give one to a crystal that really has none."], "caution": "The crystal's structure or ground state is in some doubt; see the notes after the results.", "structure": {"cell": {"a": 5.018, "b": 8.44, "c": 5.384, "beta": 91.48}, "sites": [["Sr", "2a", 0, 0, 0], ["Cr", "2b", 0, 0.6734, 0.5], ["Se", "2b", 0, 0.33, 0.5], ["O", "4c", 0.1173, 0.4889, 0.6909], ["O", "4c", 0.1805, 0.1914, 0.6916], ["O", "4c", 0.2051, 0.8041, 0.6961]], "relaxed_in": "r²SCAN", "starting_structure": "a calculated one from the Alexandria database"}, "values": {"mean_charges_e": {"Sr": 1.72, "Cr": 2.06, "Se": 2.88, "O": -1.11}, "charges_of_unlike_sites_e": {"O1": -1.13, "O2": -1.13, "O3": -1.07}, "mean_basin_volumes_Å3": {"Sr": 17.5, "Cr": 6.8, "Se": 6.4, "O": 13.9}}, "ground_state": {"method": "r²SCAN", "program": "our DFT code", "energy_above_hull_meV_per_atom": 125, "magnetic_order": "antiferromagnetic"}, "notes_on_the_results": {"notes": ["The remaining notes are on the crystal's structure and ground state.", "Without a U, the gap in r²SCAN of a compound with moments on an open d shell can be several times too narrow."]}, "run_times": {"this_property": ["Our DFT code, r²SCAN single point with Bader charges (18 atoms, 192 k-points, spin-polarised): 48 s on 16 vCPUs (AMD EPYC)."]}}